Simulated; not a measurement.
{"formula": "Rb2IrTe3O12", "space_group": "C2/m", "property": "relaxed structure and formation energy", "method": {"name": "r²SCAN", "program": "The DFT code, and the DFT code for spin–orbit coupling, in r²SCAN's locally collinear form", "known_error": "On oxides and halides in our tests, it missed measured formation enthalpies by 0.07 eV per atom and volumes by 1% on average. Its competing phases and elements may have used any of our builds. Put on one zero, their energies agreed within 0.13 meV per atom in nine of ten, but about one magnetic run in fifty ended in another state."}, "notes": ["A learned potential took the relaxation's first steps, and DFT finished it. No distortion of lower symmetry was looked for, except any that an order of spins or orbitals brings, so the crystal may be unstable against one.", "The values with spin–orbit coupling rest on a further run, with no atom moved and the spins started along c. All the others leave it out.", "The hull is built from a list of measured and predicted phases of these elements, in the same method. Most of those were relaxed by a learned potential and then loosely by DFT, which in a few left the potential's cell as it was.", "In our tests the cohesive energies of 22 transition metals missed by 0.4 eV per atom on average, and a compound carries its elements' errors in proportion.", "A label such as Te1 counts that element's sites, in the structure's order.", "The formation energy is relative to bcc Rb, fcc Ir, trigonal Te and O₂ molecules.", "Its two gaps alone don't show whether spin–orbit coupling has inverted the bands.", "The magnetic orders were compared without spin–orbit coupling, which is strong on Ir, and can change which is lowest.", "r²SCAN can choose the wrong magnetic order, or give one to a crystal that really has none."], "caution": "Some of these results are doubtful; see the notes after them.", "values": {"formation_energy_eV_per_atom": -1.264, "energy_above_hull_meV_per_atom": 0, "cohesive_energy_eV_per_atom": 4.02, "band_gap_eV": 0.13, "gap_is_direct": false, "least_direct_gap_eV": 0.36, "density_g_per_cm3": 6.0, "volume_Å3_per_atom": 14.43, "magnetic_order": "ferromagnetic", "kind_of_order_is_decided_in_this_method": true, "net_moment_μB_per_formula_unit": 1.0, "formation_energy_with_spin_orbit_eV_per_atom": -1.259, "band_gap_with_spin_orbit_eV": 0.28, "dimensions_of_bonding": 3, "is_polar": false, "nearest_neighbours_Å": {"Te–O": 1.89, "Ir–O": 1.96, "Rb–O": 2.99}, "neighbours": {"Rb": "16 O at 2.99 to 3.66 Å [2 more O at 3.83 Å]", "Ir": "6 O (2 at 1.96 and 4 at 2.00 Å) [IrO₆ octahedron, angles 78 to 102°]", "Te1 and Te2": "6 O at 1.89 to 1.95 Å [TeO₆ octahedron, angles 85 to 95°]", "O1": "1 Te at 1.92 Å, 1 Ir at 1.96 Å (Te–O–Ir 132°) and 1 Rb at 3.05 Å", "O2 and O4": "2 Te at 1.94 to 1.95 Å (136 to 139° apart) and 3 Rb (1 at 3.07 to 3.11 and 2 at 3.54 to 3.65 Å)", "O3": "1 Te at 1.89 Å, 1 Ir at 2.00 Å (Te–O–Ir 131°) and 2 Rb at 2.99 and 3.47 Å"}, "lowest_mixture_of_other_formulas": [{"formula": "RbTe2O6", "space_group": "C2/m", "share_of_atoms": 0.5, "formation_energy_eV_per_atom": -1.272, "structure_is_by_analogy": true}, {"formula": "RbIrTeO6", "space_group": "P312", "share_of_atoms": 0.5, "formation_energy_eV_per_atom": -1.163, "structure_is_from": "Alexandria"}], "energy_above_that_mixture_meV_per_atom": -47}, "structure": {"cell": {"a": 12.159, "b": 7.268, "c": 7.082, "beta": 123.92}, "sites": [["Rb", "4i", 0.3794, 0, 0.6355], ["Ir", "2a", 0, 0, 0], ["Te", "2c", 0, 0, 0.5], ["Te", "4e", 0.25, 0.25, 0], ["O", "4i", 0.0777, 0, 0.3274], ["O", "4i", 0.3163, 0, 0.0825], ["O", "8j", 0.1186, 0.214, 0.06], ["O", "8j", 0.1271, 0.1936, 0.6774]], "relaxed_in": "r²SCAN", "before_relaxation": {"source": "a guess, made by putting other elements into another crystal's structure, and relaxing or resizing it with learned potentials", "space_group": "R-3m", "cell": {"a": 7.274, "c": 17.314}, "sites": [["Rb", "6c", 0, 0, 0.3719], ["Ir", "3a", 0, 0, 0], ["Te", "9d", 0.5, 0, 0.5], ["O", "18h", 0.1303, 0.8697, 0.1915], ["O", "18h", 0.134, 0.866, 0.9412]]}}, "notes_on_the_results": {"notes": ["The crystal's relaxation began in space group R-3m with 18 atoms in the primitive cell, and didn't keep that symmetry.", "Through its 6 O, Ir shares corners with 6 Te. Through its 6 O, each Te shares corners with 2 Ir and 4 Te (Te–O–Te 136 to 139°). That count leaves out Rb.", "No other structure of this formula was found to lie lower.", "The band gap is indirect, from Γ to a point near k = (1, 0.4, −0.5). Both edges of the gap belong to the minority spin. The least direct gap within one spin lies at a point near k = (0, 0.43, 0.5). Here k is in the reciprocal axes of the conventional cell.", "Without a U, the gap in r²SCAN of a compound with moments on an open d shell can be several times too narrow.", "The two runs' gaps are 0.28 eV with the coupling and 0.14 eV without it. The gap with the coupling is given as it stands, so its difference from the ground state's own gap includes the change of PAW data. The spins' common axis was held where it started, and another may be lower in energy.", "With spin–orbit coupling, Ir's spin density can point many ways within each atom, and r²SCAN has no unique form for that. The run with it takes the locally collinear form, which follows the spin's direction at each point. The gap and Ir's spin can depend strongly on that choice, and on the code. The projected form, which is the DFT code's default and takes only the spin along one axis, tends to give narrower gaps, and the multicollinear form wider ones. None is known to be the most accurate. We haven't tested this form's energies or densities of states against another code."]}, "run_times": {"relaxation_and_ground_state": ["The learned potential PET-MAD, first guess at the structure, which DFT may not use (18 atoms): 13 s on 4 vCPUs (AMD EPYC).", "r²SCAN single point, 3 runs (18 atoms): from 11 s (4×4×4 k-mesh, light settings) to 17 s (4×4×4 k-mesh, spin-polarised, light settings) on 4 vCPUs (Intel Xeon), summing to 45 s.", "r²SCAN single point, 10 runs (spin-polarised): from 8 s (18 atoms, 4×4×4 k-mesh, light settings) to 32 s (36 atoms, 72 k-points) on 16 vCPUs, summing to 3.0 min.", "r²SCAN relaxation, 4 runs (spin-polarised): from 11 s (18 atoms, 175 k-points, 6 steps) to 34 s (18 atoms, 144 k-points, 10 steps) on 16 vCPUs, summing to 1.8 min.", "r²SCAN single point (36 atoms, 32 k-points, spin-polarised, light settings): 12 s on 16 vCPUs (Intel Xeon).", "r²SCAN single point with band energies, 2 runs (18 atoms, 144 k-points, spin-polarised): 18 s (bands at 23 k-points) and 25 s (bands at 140 k-points) on 16 vCPUs.", "r²SCAN single point with band energies (18 atoms, 48 k-points, bands at 14 k-points, spin-polarised): 23 s on 16 vCPUs (Intel Xeon).", "r²SCAN+SOC single point with band energies (18 atoms, 48 k-points, bands at 14 k-points, with a search for the band edges over many further k-points): 31 s on 16 vCPUs (Intel Xeon).", "Together these used 1.8 vCPU-hours."]}}